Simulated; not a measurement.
{"formula": "Ba2BiS3", "space_group": "Immm", "property": "electric field gradients and quadrupole couplings", "method": {"name": "r²SCAN+rVV10", "program": "dft", "known_error": "In our tests on 74 crystals, 83 quadrupole couplings of various elements lay typically 10% from the measured ones, and within 25% four times in five, though small ones can be far off."}, "notes": ["The gradients are for atoms at rest. Vzz is the tensor's principal value of largest size. A coupling is the size of eQVzz/h, for the isotope's tabulated quadrupole moment Q (Stone, IAEA, INDC(NDS)-0833, 2021, and for Bi arXiv:2503.19488). A site's number counts its element's sites in the structure's order. The gradients are calculated with harder PAW data than usual, which can change the gradients at elements other than Bi by about a tenth.", "Spin–orbit coupling is left out, which can move the gradients at and beside Bi. In our tests it moved some heavy elements' by next to nothing, and Bi's in Bi₂Se₃ by over half."], "caution": "Some of these results are doubtful; see the notes after them.", "values": {"sites": {"Ba": {"Vzz_1e21_V_per_m2": 6.23, "asymmetry": 0.42, "isotope": "137Ba", "quadrupole_coupling_size_MHz": 35.6, "highest_NQR_line_MHz": 18.3}, "Bi": {"Vzz_1e21_V_per_m2": -62.8, "asymmetry": 0.1, "Vzz_axis": "along a", "isotope": "209Bi", "quadrupole_coupling_size_MHz": 641, "highest_NQR_line_MHz": 107}, "S1": {"Vzz_1e21_V_per_m2": 8.31, "asymmetry": 0.27, "isotope": "33S", "quadrupole_coupling_size_MHz": 13.9, "highest_NQR_line_MHz": 7.06}, "S2": {"Vzz_1e21_V_per_m2": 4.02, "asymmetry": 0.31, "isotope": "33S", "quadrupole_coupling_size_MHz": 6.74, "highest_NQR_line_MHz": 3.43}}}, "structure": {"cell": {"a": 4.042, "b": 5.3, "c": 16.774}, "sites": [["Ba", "4i", 0, 0, 0.3504], ["Bi", "2a", 0, 0, 0], ["S", "2d", 0.5, 0, 0.5], ["S", "4i", 0, 0, 0.1664]], "relaxed_in": "r²SCAN+rVV10", "starting_structure": "a calculated one from the Alexandria database"}, "ground_state": {"method": "r²SCAN+rVV10", "program": "dft", "energy_above_hull_meV_per_atom": 73, "magnetic_order": "none"}, "notes_on_the_results": {"notes": ["By Löwdin's projections, Bi's p orbital along the axis of Vzz holds 1.08 electrons, and the two across it 0.71 each on average. These counts move charge from anions to cations, so they compare only between sites with like neighbours, and to about 0.03 electron. In our tests such counts followed large changes of a gradient, but not always those of about 10%.", "At Ba, S1 and S2, a coarser mesh of k-points may change the gradient by up to a quarter, or by 0.04 × 10²¹ V/m² where it is small."]}, "run_times": {"this_property": ["r²SCAN+rVV10 single point with electric field gradients, 2 runs (6 atoms, 800 eV cutoff): 27 s (1,024 k-points) and 57 s (2,560 k-points) on 16 vCPUs.", "r²SCAN+rVV10 single point (6 atoms, 480 k-points): 20 s on 4 vCPUs (AMD EPYC).", "Together these used 24 vCPU-minutes."]}}